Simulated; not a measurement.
{"formula": "NiScIO6", "space_group": "P-31c", "property": "relaxed structure and formation energy", "method": {"name": "r²SCAN", "program": "our DFT code", "known_error": "On oxides and halides in our tests, it missed measured formation enthalpies by 0.07 eV per atom and volumes by 1% on average. Its competing phases and elements may have used any of our builds. Put on one zero, their energies agreed within 0.13 meV per atom in nine of ten, but about one magnetic run in fifty ended in another state."}, "notes": ["A learned potential took the relaxation's first steps, and DFT finished it. No distortion of lower symmetry was looked for, except any that an order of spins or orbitals brings, so the crystal may be unstable against one.", "The values with spin–orbit coupling rest on a further run, with no atom moved and the spins started along c. All the others leave it out. In our tests on six compounds, our DFT code and VASP differed by 0.01 eV per atom on average in the coupling's effect on the formation energy.", "The hull is built from a list of measured and predicted phases of these elements, in the same method. Most of those were relaxed by a learned potential and then loosely by DFT, which in a few left the potential's cell as it was.", "In our tests the cohesive energies of 22 transition metals missed by 0.4 eV per atom on average, and a compound carries its elements' errors in proportion.", "Our list of phases has no other structure of this formula, so none was compared.", "r²SCAN can choose the wrong magnetic order, or give one to a crystal that really has none."], "caution": "Some of these results are doubtful; see the notes after them.", "values": {"formation_energy_eV_per_atom": -1.412, "energy_above_hull_meV_per_atom": 96, "cohesive_energy_eV_per_atom": 4.41, "band_gap_eV": 2.4, "gap_is_direct": false, "least_direct_gap_eV": 2.53, "density_g_per_cm3": 5.34, "volume_Å3_per_atom": 11.29, "magnetic_order": "antiferromagnetic", "kind_of_order_is_decided_in_this_method": true, "net_moment_μB_per_formula_unit": 0.0, "formation_energy_with_spin_orbit_eV_per_atom": -1.402, "band_gap_with_spin_orbit_eV": 2.4, "dimensions_of_bonding": 3, "is_polar": false, "nearest_neighbours_Å": {"I–O": 1.89, "Sc–O": 2.1, "Ni–O": 2.14}, "neighbours": {"Ni": "6 O at 2.14 Å [NiO₆ octahedron, angles 85 to 95°]", "Sc": "6 O at 2.10 Å [ScO₆ octahedron, angles 77 to 97°]", "I": "6 O at 1.89 Å [IO₆ octahedron]", "O": "1 I at 1.89 Å, 1 Sc at 2.10 Å and 1 Ni at 2.14 Å"}, "shortest_distances_of_other_pairs_Å": {"Ni–Sc": 3.7}, "lowest_mixture_of_other_formulas": [{"formula": "Sc(IO3)3", "space_group": "R-3", "share_of_atoms": 0.481, "formation_energy_eV_per_atom": -1.002, "structure_is_from": "the Materials Project"}, {"formula": "Ni2Sc2O7", "space_group": "Fd-3m", "share_of_atoms": 0.407, "formation_energy_eV_per_atom": -2.273, "structure_is_by_analogy": true}, {"formula": "Ni2O3", "space_group": "R-3c", "share_of_atoms": 0.093, "formation_energy_eV_per_atom": -1.069, "structure_is_by_analogy": true}, {"formula": "O2", "space_group": "C2/m", "share_of_atoms": 0.018, "formation_energy_eV_per_atom": -0.028, "structure_is_from": "the Materials Project"}], "energy_above_that_mixture_meV_per_atom": 96}, "structure": {"cell": {"a": 5.195, "c": 8.692}, "sites": [["Ni", "2b", 0, 0, 0], ["Sc", "2c", "1/3", "2/3", 0.25], ["I", "2d", "2/3", "1/3", 0.25], ["O", "12i", 0.0308, 0.3638, 0.6299]], "relaxed_in": "r²SCAN", "before_relaxation": {"source": "a calculated one from the Alexandria database", "space_group": "P-31c", "cell": {"a": 5.253, "c": 8.869}, "sites": [["Ni", "2b", 0, 0, 0], ["Sc", "2c", "1/3", "2/3", 0.25], ["I", "2d", "2/3", "1/3", 0.25], ["O", "12i", 0.0297, 0.3651, 0.6309]]}}, "notes_on_the_results": {"notes": ["Through its 6 O, Ni shares corners with 6 Sc and 6 I. Through its 6 O, Sc shares edges with 3 I, and corners with 6 Ni. Through its 6 O, I shares edges with 3 Sc, and corners with 6 Ni.", "The formation energy is relative to ferromagnetic fcc Ni, hcp Sc (ferromagnetic in r²SCAN, unlike the real metal; the moments lower that metal by about 40 meV per Sc atom), solid I₂ and O₂ molecules.", "The band gap is indirect, from M to Γ. The least direct gap lies at a point near k = (0.45, −0.12, 0.26). Here k is in the reciprocal axes of the conventional cell.", "Without a U, the gap in r²SCAN of a compound with moments on an open d shell can be several times too narrow."]}, "run_times": {"relaxation_and_ground_state": ["The learned potential PET-OMat, first guess at the structure, which DFT may not use (18 atoms): 8 s on 4 vCPUs (AMD EPYC).", "Our DFT code, r²SCAN single point, 6 runs (18 atoms): from 10 s (48 k-points, light settings) to 20 s (96 k-points, spin-polarised, light settings) on 4 vCPUs (Intel Xeon), summing to 81 s.", "Our DFT code, r²SCAN single point, 7 runs (spin-polarised): from 13 s (36 atoms, 24 k-points, light settings) to 45 s (72 atoms, 24 k-points, light settings) on 16 vCPUs (Intel Xeon), summing to 2.9 min.", "Our DFT code, r²SCAN relaxation (18 atoms, 48 k-points, spin-polarised, 6 steps): 15 s on 16 vCPUs (Intel Xeon).", "Our DFT code, r²SCAN single point with band energies, 3 runs (18 atoms, 245 k-points, spin-polarised): from 12 s (bands at 56 k-points) to 31 s (bands at 73 k-points) on 16 vCPUs, summing to 67 s.", "Our DFT code, r²SCAN single point with band energies (18 atoms, 48 k-points, bands at 14 k-points, spin-polarised): 37 s on 4 vCPUs (Intel Xeon).", "Our DFT code, r²SCAN+SOC single point with band energies (18 atoms, 48 k-points, bands at 14 k-points): 19 s on 16 vCPUs (Intel Xeon).", "Together these used 81 vCPU-minutes."]}}